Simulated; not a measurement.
{"formula": "Rb3Np(PO4)2", "space_group": "C2/m", "property": "magnetic ground state among collinear orders", "method": {"name": "r²SCAN", "program": "dft", "known_error": "On compounds of Ce, Yb and the actinides in our tests, it told rightly whether a magnet has a net moment or is an antiferromagnet in 29 of 41, and gave moments to 30 of 43 that have no magnetic order."}, "notes": ["The moments are spins alone, and a site's is that within a sphere whose radius is about 0.4 of its atom's shortest bond.", "The values with spin–orbit coupling rest on a further run, with no atom moved and the spins started along c. All the others leave it out. A small change in an actinide's spin doesn't show that the coupling matters little.", "A partly filled 5f shell has several states in r²SCAN, and a calculation can end in one that is up to 0.1 eV per atom above the lowest, with another gap and another ranking of the magnetic orders. An order of the 5f electrons can distort a crystal far more here than it really does: in our tests it strained a cubic one by 3.5%.", "The moments on neptunium are the spins alone, without the orbital moment, which opposes the spin and is usually as large or larger. The real moments on neptunium, and their order, may be quite different, or they may vanish.", "r²SCAN puts the filled 5f levels of neptunium too high and the empty ones too low, so the real gap may be much wider than r²SCAN's, as it was by 1.5 to 2 eV in our tests of three dioxides.", "With spin–orbit coupling a gap in r²SCAN is usually too narrow, so it needn't be nearer the real one than the gap without."], "caution": "Some of these results are doubtful; see the notes after them.", "structure": {"cell": {"a": 9.962, "b": 5.789, "c": 8.259, "beta": 91.05}, "sites": [["Rb", "2a", 0, 0, 0], ["Rb", "4i", 0.3138, 0, 0.2352], ["Np", "2c", 0, 0, 0.5], ["P", "4i", 0.3448, 0, 0.7262], ["O", "4i", 0.2213, 0, 0.6089], ["O", "4i", 0.2991, 0, 0.9005], ["O", "8j", 0.0683, 0.282, 0.3078]], "relaxed_in": "r²SCAN", "starting_structure": "a calculated one from the Alexandria database"}, "values": {"magnetic_order": "ferromagnetic", "kind_of_order_is_decided_in_this_method": false, "net_moment_μB_per_formula_unit": 4.0, "magnetisation_T": 0.2, "site_moments_μB": {"Np": 3.46}, "with_spin_orbit": {"sizes_of_spin_moments_μB": {"Np": 3.34}, "net_spin_moment_μB_per_formula_unit": 3.88}, "without_it_on_the_same_k_points": {"sizes_of_spin_moments_μB": {"Np": 3.46}, "net_spin_moment_μB_per_formula_unit": 4.0}, "list_of_orders_from_another_structure_or_filling": [{"order": "spins opposed in 2/3 of the Np–Np pairs at 5.77 Å and all at 8.26 Å", "energy_meV_per_magnetic_atom": -1.2}, {"order": "spins opposed in 2/3 of the Np–Np pairs at 5.77 Å and none at 8.26 Å", "energy_meV_per_magnetic_atom": -1.2}, {"order": "parallel spins", "energy_meV_per_magnetic_atom": 0}, {"order": "spins opposed in none of the Np–Np pairs at 5.77 Å and all at 8.26 Å", "energy_meV_per_magnetic_atom": 0.0}]}, "ground_state": {"method": "r²SCAN", "program": "dft", "energy_above_hull_meV_per_atom": 0}, "notes_on_the_results": {"notes": ["By their coarse meshes of k-points, the list's energies can be several meV off.", "The runs in the list of orders had another structure, spin state or filling of the orbitals than the ground state, so their energies don't measure the coupling of its spins.", "The crystal's relaxation began in space group P-3m1 with 14 atoms in the primitive cell, and didn't keep that symmetry.", "The magnetic order is undecided, since the lowest states are too close to rank with confidence. One of them has opposed spins and no net moment, and the values are for another.", "This is the lowest state found from eight collinear starts. The list's distances and energies, per Np, are from rougher runs with fewer k-points, on one structure from earlier in the search, far from the final one. With the two compared states relaxed and with the full k-points, the best other state (spins opposed in 2/3 of the pairs at 5.77 Å and none at 8.26 Å) lies 0.4 meV per Np higher. In the rougher runs, an opposed order at −1.2 meV per Np has a gap in r²SCAN that is 0.05 eV wider than parallel spins'.", "Parallel spins gain 111 meV per Np by a distortion that changes the crystal's symmetry, to which an opposed order led, and the comparison allows for that. Much of that gain may come from another filling of the f orbitals, and not from the atoms' moves.", "A run with spin–orbit coupling can settle in several states, so it was started both afresh and from the saved density of a run without the coupling. The two ended 1 meV per Np atom apart, which is too close to rank. The values with the coupling are those of the start from the density, and the fresh start had a gap of 1.69 eV. These starts can't rule out a still lower state. Each run that read the density was on the DFT code, and its time includes a repeat of the run that saved it."]}}